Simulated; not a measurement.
{"fragment": "CoI2", "formula": "CoI2", "face": "Co(0001)", "about": "Part of a network of reactions for the thermal atomic layer deposition of Co on itself. The slab was cut from the crystal at rev-vdW-DF2's lattice (a = 2.478, c = 4.003 Å), and is 6.0 Å thick, with its lowest 50% of atoms held. It's a magnet in rev-vdW-DF2, with up to 1.7 μB on an atom, and the learned potentials that proposed its structures take no spin. In rev-vdW-DF2's tests of this slab with Cl, CO and an adatom, a finer k-mesh than the energies' moved an energy of adsorption by up to 0.02 eV (1.2%), a wider cell (where the site was the same) by 0.01 eV (0.7%), and more held layers by 0.02 eV (0.9%), where the percentages are of those energies' mean size. r²SCAN+rVV10 makes the clean slab a stronger magnet than rev-vdW-DF2 does (1.80 μB an atom against 1.67), and can stand apart on it: counted from CH₄ and H₂, it puts a C atom 0.67 eV higher, against at most 0.13 on the pure metals without spin.", "method": "Plane-wave PAW DFT. rev-vdW-DF2 made the structures and vibrations, from starts that learned potentials proposed, and r²SCAN+rVV10, optB88-vdW and RPBE are single points on those structures. optB88-vdW is close kin to rev-vdW-DF2, so their agreement shows little, and RPBE has no dispersion, so it binds large fragments too weakly. A star marks what is adsorbed. Each fragment is alone in its cell on a clean face, where a film that grows is crowded and rough. Energies are electronic, with no zero-point energy unless they say so. The slab is Co64, with its lowest 32 atoms held, in a cell of 0.85 nm² by 22.5 Å, with a dipole correction. Its k-mesh is 2×2 shifted for structures and 3×3 shifted for energies, which are extrapolated from a Gaussian smearing of 0.2 eV. Each energy had a search for lower electronic states. rev-vdW-DF2's also tested for a magnet, and the other methods have spin only where it found one. Free molecules and solids were relaxed in rev-vdW-DF2 too, in cells and meshes of their own, and each method has one cutoff for them and the slab. Atoms count as bonded within 1.22 times the sum of their covalent radii plus 0.1 Å, and hollows of different stacking aren't told apart. Wavenumbers are with the slab held still, so by the reduced mass the stretch of a bond to one of its atoms is too low, by up to about half where that atom is much the lighter.", "search": "The learned potential PET-MAD relaxed 112 starts, which were made by docking it at random sites. It then tried 64 changes to the lowest. Another learned potential relaxed 144 more starts. DFT relaxed 5 of the proposed structures.", "known_errors": ["Against 9 binding energies of H, O and small molecules on Ru, Rh and Ir, derived from measurements, the mean absolute error was 0.33 eV (29% of the mean size) in rev-vdW-DF2, 0.49 (43%) in r²SCAN+rVV10, 0.33 (29%) in optB88-vdW and 0.29 (25%) in RPBE. In rev-vdW-DF2, all of them were too strong. RPBE's error is mostly that of NH₃ and two alkanes, which it binds too weakly or not at all. In rev-vdW-DF2, 7 differences between them of over 0.2 eV (0.61 on average) were 25% off, and 100% had the right sign. So rev-vdW-DF2 missed our pass mark (0.2 eV and 25%, with differences under 50% off and 85% right in sign). Trends between faces are barely tested. No measured case had a halogen, a precursor or a large ligand, or was on Mo or a compound.", "In all 26 whole reactions that were checked against tabulated enthalpies (of metal halides, carbonyls and RuO₄), all four methods put the way from the gaseous precursor to the film too far uphill, by a mean 1.6 to 1.9 eV a molecule (47% to 57% of the mean size). Their spread doesn't show this error, and how it's shared among the steps is unknown.", "A random 75 early fragments were searched again, about three times as hard and from another seed. In rev-vdW-DF2 that found a state over 0.1 eV lower (3% of a mean formation energy) in 6 of them, by at most 0.8 eV. The larger ones among them had had about 50 to 65 starts on PET-MAD, where later ones have 112."], "adsorption_energy_eV": {"reaction": "CoI2(g) → CoI2*", "unpaired_electrons_in_the_gas": 3, "rev-vdW-DF2": -4.23, "r²SCAN+rVV10": -4.14, "optB88-vdW": -4.07, "RPBE": -2.52, "range": "1.71 eV, 46% of their mean size (0.16 eV without RPBE)", "signs": "agree"}, "formation_energy_eV": {"reaction": "Co(solid) + 2 HI(g) → CoI2* + H2(g)", "rev-vdW-DF2": -3.15, "r²SCAN+rVV10": -3.63, "optB88-vdW": -3.2, "RPBE": -2.03, "range": "1.60 eV, 53% of their mean size (0.48 eV without RPBE)", "signs": "agree"}, "desorption": {"about": "Whole, by detailed balance with an ideal gas, assuming that every collision sticks with no barrier, on 15 sites a nm². It may react sooner. The adsorbate's atoms vibrate harmonically on a rigid slab, with imaginary modes and those under 50 cm⁻¹ raised to that, which understates the entropy of what is loosely bound.", "°C": [200, 300, 400], "rev-vdW-DF2_zero_point_change_on_adsorbing_eV": 0.02, "free_energy_of_adsorption_at_10_Pa_eV": {"rev-vdW-DF2": [-2.88, -2.61, -2.34], "r²SCAN+rVV10": [-2.79, -2.52, -2.25], "optB88-vdW": [-2.71, -2.44, -2.17], "RPBE": [-1.16, -0.89, -0.62]}, "log10_rate_constant_per_s": {"rev-vdW-DF2": [-27.0, -19.3, -13.9], "r²SCAN+rVV10": [-26.1, -18.5, -13.3], "optB88-vdW": [-25.3, -17.9, -12.7], "RPBE": [-8.7, -4.2, -1.1], "range": [18.3, 15.1, 12.8], "range_without_RPBE": [1.7, 1.4, 1.2]}}, "in_rev-vdW-DF2": {"bonded": "Co to 3 Co; I to 3 Co (×2)", "bonds_to_the_slab_Å": {"Co1–Co(s)": [2.26, 2.37, 2.37], "I2–Co(s)": [2.7, 2.77, 2.83], "I3–Co(s)": [2.69, 2.77, 2.84]}, "own_bonds_Å": {"Co1–I2": 2.6, "Co1–I3": 2.6}, "bader_charge_e": -0.31, "bader_charges_e": {"Co1": 0.22, "I2": -0.26, "I3": -0.26}, "work_function_eV": {"clean": 5.21, "with_it": 4.5}, "d_band_centre_of_the_bonded_atoms_when_clean_eV": -1.39, "moment_of_the_cell_μB": {"clean": 106.89, "with_it": 108.39}, "largest_move_of_a_slab_atom_Å": 0.07, "wavenumbers_cm-1": "31 41 42 74 81 98 112 197 205", "poses_and_their_eV_above_it_on_the_structures_mesh": [["Co to 3 Co; I to 3 Co (×2)", 0.0], ["Co to 4 Co; I to 2 Co; I to 3 Co", 0.05]], "structure_Å": "Co1 0.00 0.00 1.79; I2 -2.53 -0.05 2.39; I3 2.52 -0.03 2.39; Co(s) -1.26 -0.92 0.01; Co(s) 0.00 1.35 -0.02; Co(s) 1.26 -0.92 0.01; Co(s) -3.72 -0.88 0.03; Co(s) -2.48 1.31 0.05; Co(s) 2.47 1.31 0.05; Co(s) 3.71 -0.88 0.04"}, "run_times": ["a search for a fragment's poses with the learned potential PET-MAD (67 atoms): 298 s on 16 vCPUs (AMD EPYC).", "relaxations with a learned potential, and not DFT (67 atoms): 14 s on one shared H100.", "rev-vdW-DF2 relaxation of a slab, 6 runs (64 to 67 atoms): 82 to 518 s each on 16 vCPUs (Intel Xeon).", "rev-vdW-DF2 single point on a slab, with a search for lower electronic states, 4 runs (64 to 67 atoms): 138 to 299 s each on 16 vCPUs (AMD EPYC, Intel Xeon).", "r²SCAN+rVV10 single point on a slab, with a search for lower electronic states, 2 runs (64 to 67 atoms): 241 to 609 s each on 16 vCPUs (AMD EPYC, Intel Xeon).", "optB88-vdW single point on a slab, with a search for lower electronic states, 2 runs (64 to 67 atoms): 277 to 301 s each on 16 vCPUs (Intel Xeon).", "RPBE single point on a slab, with a search for lower electronic states, 2 runs (64 to 67 atoms): 124 to 174 s each on 16 vCPUs (AMD EPYC).", "rev-vdW-DF2 force constants of an adsorbate by finite differences in the DFT code (67 atoms): 331 s on 16 vCPUs (AMD EPYC)."]}